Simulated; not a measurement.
{"formula": "BaSrPb2I8", "space_group": "P2/m", "property": "relaxed structure and formation energy", "method": {"name": "r²SCAN+rVV10", "program": "dft"}, "notes": ["A learned potential took the relaxation's first steps, and DFT finished it. No distortion of lower symmetry was looked for, except any that an order of spins or orbitals brings, so the crystal may be unstable against one.", "The values with spin–orbit coupling rest on a further run, with no atom moved. All the others leave it out. In our tests on four compounds of Pb, formation energies lay 0.12 eV per atom below measured enthalpies on average without the coupling, and 0.03 below with it.", "The hull is built from a list of measured and predicted phases of these elements, in the same method. Most of those were relaxed by a learned potential and then loosely by DFT, which in a few left the potential's cell as it was.", "Without spin–orbit coupling, which lowers free atoms of Tl, Pb, Bi and Po, the cohesive energy is too high.", "A label such as I1 counts that element's sites, in the structure's order.", "The formation energy is relative to bcc Ba, fcc Sr (ferromagnetic in r²SCAN+rVV10, unlike the real metal; the moments lower that metal by about 8 meV per Sr atom), fcc Pb and solid I₂.", "Our list of phases has no other structure of this formula, so none was compared.", "Without spin–orbit coupling, the gap in r²SCAN+rVV10 of a halide of Tl or Pb is typically about 10% too narrow.", "With spin–orbit coupling a gap in r²SCAN+rVV10 is usually too narrow, so it needn't be nearer the real one than the gap without."], "structure": {"cell": {"a": 7.38, "b": 9.694, "c": 7.796, "beta": 90.34}, "sites": [["Ba", "1a", 0, 0, 0], ["Sr", "1b", 0, 0.5, 0], ["Pb", "2l", 0.5, 0.2549, 0.5], ["I", "2m", 0.2548, 0, 0.6339], ["I", "2n", 0.2463, 0.5, 0.6471], ["I", "4o", 0.2645, 0.261, 0.1515]], "relaxed_in": "r²SCAN+rVV10", "before_relaxation": {"source": "a calculated one from the Alexandria database", "space_group": "P2/m", "cell": {"a": 7.518, "b": 9.943, "c": 7.9, "beta": 90.47}, "sites": [["Ba", "1a", 0, 0, 0], ["Sr", "1b", 0, 0.5, 0], ["Pb", "2l", 0.5, 0.255, 0.5], ["I", "2m", 0.2675, 0, 0.6417], ["I", "2n", 0.2579, 0.5, 0.6532], ["I", "4o", 0.2527, 0.2612, 0.1585]]}}, "values": {"formation_energy_eV_per_atom": -1.312, "energy_above_hull_meV_per_atom": 65, "cohesive_energy_eV_per_atom": 3.15, "band_gap_eV": 2.95, "gap_is_direct": false, "least_direct_gap_eV": 3.04, "density_g_per_cm3": 4.93, "volume_Å3_per_atom": 46.47, "magnetic_order": "none", "formation_energy_with_spin_orbit_eV_per_atom": -1.258, "band_gap_with_spin_orbit_eV": 2.26, "least_direct_gap_with_spin_orbit_eV": 2.33, "dimensions_of_bonding": 3, "is_polar": false, "nearest_neighbours_Å": {"Pb–I": 3.22, "Sr–I": 3.25, "Ba–I": 3.4}, "neighbours": {"Ba": "6 I (4 at 3.40 and 2 at 3.43 Å) [BaI₆ octahedron, angles 84 to 96°]", "Sr": "6 I (4 at 3.25 and 2 at 3.31 Å) [SrI₆ octahedron]", "Pb": "6 I (2 at 3.22 and 4 at 3.24 Å) [PbI₆ octahedron, angles 81 to 97°]", "I1": "2 Pb at 3.24 Å and 1 Ba at 3.43 Å", "I2": "2 Pb at 3.24 Å and 1 Sr at 3.31 Å", "I3": "1 Pb at 3.22 Å, 1 Sr at 3.25 Å and 1 Ba at 3.40 Å"}, "lowest_mixture_of_other_formulas": [{"formula": "PbI2", "space_group": "P6_3mc", "share_of_atoms": 0.5, "formation_energy_eV_per_atom": -0.732, "structure_is_from": "the Materials Project"}, {"formula": "Ba2SrI6", "space_group": "P-62m", "share_of_atoms": 0.375, "formation_energy_eV_per_atom": -2.047, "structure_is_from": "the Materials Project"}, {"formula": "SrI2", "space_group": "Pnma", "share_of_atoms": 0.125, "formation_energy_eV_per_atom": -1.944, "structure_is_from": "the Materials Project"}], "energy_above_that_mixture_meV_per_atom": 65}, "notes_on_the_results": {"notes": ["Through its 6 I, Ba shares edges with 2 Sr, and corners with 8 Pb. Through its 6 I, Sr shares edges with 2 Ba, and corners with 8 Pb. Through its 6 I, Pb shares edges with 2 Pb, and corners with 4 Ba and 4 Sr.", "No moments survive from a start with parallel spins.", "The band gap is indirect, from a point near k = (0.5, 0.33, 0) to the zone-boundary point k = (0, 0, 0.5). The least direct gap lies at the zone-boundary point k = (0.5, 0, 0). Here k is in the reciprocal axes of the conventional cell."], "on_the_method": {"known_error": "On compounds with a large volume per atom in our tests, it missed measured formation enthalpies by 0.06 eV per atom and volumes by 1.7% on average. Its competing phases and elements may have used any of our builds. Put on one zero, their energies agreed within 0.13 meV per atom in nine of ten, but about one magnetic run in fifty ended in another state."}}, "run_times": {"relaxation_and_ground_state": ["The learned potential PET-MAD, first guess at the structure, which DFT may not use (12 atoms): 5 s on 4 vCPUs (AMD EPYC).", "r²SCAN+rVV10 single point (12 atoms, 3×3×3 k-mesh, spin-polarised): 5 s on 16 vCPUs (AMD EPYC).", "r²SCAN+rVV10 single point (12 atoms, 12 k-points): 17 s on 4 vCPUs (Intel Xeon).", "r²SCAN+rVV10 relaxation, 2 runs (12 atoms): 15 s (3×3×3 k-mesh, 6 steps) and 19 s (72 k-points, 2 steps) on 16 vCPUs (Intel Xeon).", "r²SCAN+rVV10 single point with band energies, 2 runs (12 atoms, 3×3×3 k-mesh): 9 s (bands at 57 k-points) and 14 s (bands at 29 k-points) on 16 vCPUs.", "r²SCAN+rVV10+SOC single point with band energies, 2 runs (12 atoms, 12 k-points): 11 s (bands at 12 k-points) and 36 s (with a search for the band edges over many further k-points) on 16 vCPUs.", "Together these used 31 vCPU-minutes."]}}